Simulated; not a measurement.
{"material": "amorphous SiO₂/largely crystalline HfO₂ with an oxide layer of 75% Y and 25% Eu", "family": "dipole layers between amorphous silica and largely crystalline hafnia", "design": {"dopant": "Y", "codopant": "Eu", "share": 25}, "added_cations_1e14_per_cm2": {"Eu": 1.81, "Y": 5.44}, "method": "Learned potentials made this structure. NEP89 quenched the two films, and PET-MAD relaxed them, and then, with every mass set to 25 u, melted the middle of the stack at 5000 K, held it at 3200 K for 4.5 ps, cooled it to 1400 K in 9 ps and then to 100 K, and relaxed it. r²SCAN in VASP at 420 eV (PAW, Γ point, dipole correction) then relaxed it for up to 12 steps, towards 0.12 eV/Å. Atoms tagged 0 stayed where the potentials put them, and those tagged 2 moved as one body. A threshold shift is the vacuum step of a blank, which is the same stack with a layer of HfO₂, less this stack's. The learned potential is poor for open 4f shells, so it melted Y in place of Eu, and only the DFT relaxation tells the two apart. There Eu is trivalent, with its 4f electrons held in the core, so their levels are left out of the gap. Our DFT code has no PAW file of Eu, Gd or Yb with 4f in the core, so VASP calculated these cells. The undoped ones are our DFT code's.", "check_against_measurements": "This method missed its check: for six elements, differences between mean shifts were 0.32 V off, where 0.25 was allowed and predicting no change gives 0.44. That supports a large change's direction, and not its size. The other quantities are unchecked. No measured shift was compared for Eu. Measured with Y alone, in other stacks: −0.14 V for 0.1 nm of its oxide, and −0.22 V for 0.7 nm (Zheng et al., IEEE Transactions on Electron Devices, 2022).", "limits": "There is no silicon channel, gate metal or fixed charge, and the layer was put at the interface by hand. The potentials have no explicit long-range electrostatics. PET-MAD's energies favour large dipoles more than r²SCAN's do, so it probably exaggerates differences between layers. The slab's free faces can set its gap. The melt's height is fixed by an assumed volume for each oxide, which the added thickness mostly repeats.", "note": "This is one small glass. Its step scatters from glass to glass by 0.6 to 1.2 V, depending on the layer, so only the mean of many is a prediction. A state's shares are of its weight inside VASP's PAW spheres, and another division would give other shares.", "zero_of_the_shifts": "The blank only adds HfO₂ to HfO₂, which should shift nothing, yet its vacuum step lies 0.26 ± 0.05 V from that of the stack with no layer, for an unknown cause. So the zero of these shifts is unsure by about that much, and those from the blank were mostly more negative than the measured ones.", "threshold_shift_of_all_cells_V": {"mean": -0.601, "standard_error": 0.073, "cells": 128, "mean_from_the_stack_with_no_layer": -0.336}, "r2SCAN": {"vacuum_step_hafnia_less_silica_eV": 0.278, "slab_gap_eV": 3.777, "highest_filled_state_shares": {"O": 0.92, "Si": 0.0, "Hf": 0.07, "Y": 0.01, "Eu": 0.0}, "lowest_empty_state_shares": {"O": 0.35, "Si": 0.12, "Hf": 0.16, "Y": 0.16, "Eu": 0.22}, "threshold_shift_V": -1.643, "largest_force_left_eV_per_angstrom": 0.112, "dopants": {"Eu": {"effective_coordination_number": 4.62, "oxygen_bond_angstrom": 2.247, "share_of_its_oxygens_on_Si": 0.1, "share_of_its_oxygens_on_Hf": 0.6}, "Y": {"effective_coordination_number": 4.97, "oxygen_bond_angstrom": 2.241, "share_of_its_oxygens_on_Si": 0.38, "share_of_its_oxygens_on_Hf": 0.5}}, "Si_O_Si_bridges": 45, "oxygens_on_one_Si": 6, "O_O_bonds": 0}, "structure_from_the_learned_potentials": {"cell_angstrom": [10.5, 10.5, 29.0], "elements": "O O O O O Si Si O Si Si Si Si O O O O O O Si O O O Si O Si Si O Si Si O O O O O O Si O O O O Si O O O O Si Si Si O O O Si Si Si O O O O O O O Si O O O Si O O Si Si O O Hf O O O Hf Hf O O O O Hf O O Hf O O Hf O Hf O O O Hf O O O O O Hf Hf O O O O O O O Hf O O O O O O O Hf Hf Hf Hf O O O O O Hf O O Hf Hf O O Hf Hf O O Hf Hf O Hf Hf O O Y Y O O Y O O Y Y O Eu O O O O O Eu O O Y", "tags": "00011101110100101100001110110011101000110001010010101100001001111000111112211211212111211122221112222112222221121112112221112222221211211211122111111111111111111111", "positions_angstrom": [[0.65, 7.372, 8.706], [7.923, 1.244, 8.934], [8.606, 9.774, 5.921], [2.164, 3.558, 13.047], [2.962, 9.891, 10.771], [7.896, 6.566, 10.089], [7.054, 9.508, 6.364], [6.66, 6.622, 11.123], [8.192, 2.784, 9.254], [5.569, 5.656, 11.909], [3.577, 5.791, 7.296], [3.684, 8.706, 11.572], [9.646, 9.429, 8.229], [1.666, 3.479, 5.369], [8.978, 7.788, 10.267], [0.365, 2.667, 7.468], [10.438, 4.529, 12.323], [3.658, 7.489, 10.491], [6.63, 6.561, 7.099], [2.725, 1.775, 6.991], [2.504, 6.864, 6.697], [7.392, 6.573, 8.544], [1.694, 1.953, 13.146], [1.556, 1.326, 11.59], [6.759, 2.956, 11.867], [6.426, 0.661, 8.672], [5.745, 0.354, 10.087], [9.299, 3.984, 11.371], [10.016, 9.482, 6.661], [9.395, 3.806, 5.597], [9.555, 2.935, 10.15], [8.689, 5.238, 10.558], [5.12, 9.359, 12.074], [0.58, 0.2, 6.478], [8.346, 1.154, 18.144], [1.262, 1.297, 7.481], [8.175, 3.65, 7.91], [7.003, 2.709, 5.67], [6.92, 3.146, 10.257], [4.55, 5.108, 10.756], [0.353, 3.848, 6.321], [1.536, 0.612, 8.909], [5.041, 6.431, 7.388], [2.706, 1.269, 14.221], [3.737, 4.37, 6.551], [2.028, 7.712, 14.14], [5.783, 1.675, 5.98], [3.136, 2.977, 5.986], [8.321, 3.135, 12.43], [4.432, 2.27, 5.252], [0.216, 1.731, 13.731], [7.929, 3.869, 6.323], [3.26, 5.921, 10.248], [1.586, 0.153, 10.469], [6.676, 9.743, 7.937], [6.801, 7.912, 6.194], [5.627, 1.62, 7.614], [6.175, 0.134, 5.538], [5.006, 6.487, 13.122], [0.434, 5.36, 6.938], [0.163, 8.031, 6.244], [10.185, 8.502, 9.437], [0.381, 9.484, 10.591], [6.094, 4.244, 12.535], [3.014, 8.255, 12.968], [0.928, 6.899, 7.15], [2.892, 5.455, 8.728], [7.207, 5.324, 6.212], [6.201, 0.053, 11.627], [1.47, 4.946, 12.58], [2.006, 5.558, 11.197], [1.512, 6.123, 13.732], [10.081, 2.521, 18.34], [1.39, 0.177, 21.735], [10.134, 8.282, 23.745], [6.581, 6.594, 20.03], [6.519, 7.802, 18.301], [3.137, 1.594, 22.218], [8.159, 7.628, 13.886], [10.128, 1.326, 20.04], [6.638, 0.224, 23.689], [3.118, 9.334, 19.368], [10.135, 6.842, 22.221], [5.923, 10.128, 14.835], [9.138, 10.456, 14.978], [8.38, 5.116, 19.575], [4.885, 7.957, 21.931], [5.168, 9.326, 17.764], [1.383, 10.441, 19.571], [6.722, 1.974, 16.193], [4.886, 9.43, 23.32], [8.397, 5.428, 21.735], [3.136, 0.224, 23.691], [8.383, 7.954, 21.933], [3.127, 2.715, 18.567], [10.216, 4.102, 19.67], [6.522, 1.376, 19.955], [6.632, 8.283, 23.747], [4.886, 2.708, 21.928], [6.638, 5.473, 23.69], [4.886, 4.18, 23.318], [1.48, 5.346, 19.627], [1.552, 6.733, 18.098], [10.139, 5.473, 23.695], [3.136, 5.475, 23.693], [3.137, 8.284, 23.745], [8.397, 0.177, 21.735], [1.388, 5.427, 21.736], [10.138, 0.222, 23.693], [10.155, 7.838, 18.322], [8.364, 3.695, 17.962], [8.386, 2.706, 21.933], [3.132, 6.517, 20.188], [3.108, 4.052, 19.994], [8.386, 9.019, 17.988], [1.386, 7.955, 21.934], [3.187, 1.308, 20.113], [3.182, 8.377, 17.525], [3.135, 6.845, 22.22], [6.634, 6.844, 22.221], [1.386, 9.43, 23.32], [6.61, 4.112, 19.734], [4.691, 6.818, 18.112], [1.507, 1.413, 18.19], [4.891, 0.181, 21.734], [10.138, 3.033, 23.742], [8.387, 9.428, 23.32], [6.634, 3.034, 23.744], [1.389, 2.705, 21.931], [1.389, 4.179, 23.32], [8.39, 10.348, 19.667], [3.138, 3.033, 23.744], [3.072, 9.934, 16.235], [4.812, 5.351, 19.582], [6.635, 1.596, 22.219], [10.168, 6.603, 20.009], [10.232, 7.21, 16.342], [8.39, 4.179, 23.319], [4.901, 10.481, 19.526], [6.609, 9.299, 19.822], [6.567, 2.641, 18.242], [10.138, 1.592, 22.218], [4.887, 5.43, 21.734], [2.657, 7.326, 15.595], [7.54, 10.335, 16.344], [9.072, 2.61, 14.882], [1.597, 4.035, 17.819], [4.677, 1.376, 17.958], [0.963, 0.151, 15.76], [10.16, 9.297, 19.844], [7.632, 10.0, 12.01], [9.319, 9.26, 13.19], [6.033, 8.118, 14.114], [10.335, 1.982, 16.417], [4.519, 0.92, 15.619], [6.054, 1.572, 12.318], [8.308, 6.465, 18.067], [4.788, 3.876, 18.019], [9.723, 4.624, 15.341], [1.064, 9.29, 17.724], [8.435, 6.375, 15.736], [0.844, 8.811, 14.164], [6.673, 7.67, 16.194], [1.142, 5.558, 16.181]]}, "structure_after_r2SCAN": {"cell_angstrom": [10.5, 10.5, 29.0], "elements": "O O O O O Si Si O Si Si Si Si O O O O O O Si O O O Si O Si Si O Si Si O O O O O O Si O O O O Si O O O O Si Si Si O O O Si Si Si O O O O O O O Si O O O Si O O Si Si O O Hf O O O Hf Hf O O O O Hf O O Hf O O Hf O Hf O O O Hf O O O O O Hf Hf O O O O O O O Hf O O O O O O O Hf Hf Hf Hf O O O O O Hf O O Hf Hf O O Hf Hf O O Hf Hf O Hf Hf O O Y Y O O Y O O Y Y O Eu O O O O O Eu O O Y", "tags": "00011101110100101100001110110011101000110001010010101100001001111000111112211211212111211122221112222112222221121112112221112222221211211211122111111111111111111111", "positions_angstrom": [[0.65, 7.372, 8.706], [7.923, 1.244, 8.934], [8.606, 9.774, 5.921], [2.103, 3.628, 12.931], [2.958, 9.9, 10.697], [7.86, 6.573, 10.095], [7.054, 9.508, 6.364], [6.606, 6.619, 11.106], [8.171, 2.786, 9.252], [5.512, 5.646, 11.884], [3.577, 5.791, 7.296], [3.695, 8.719, 11.473], [9.646, 9.429, 8.229], [1.666, 3.479, 5.369], [8.968, 7.778, 10.264], [0.365, 2.667, 7.468], [10.387, 4.624, 12.221], [3.7, 7.498, 10.401], [6.63, 6.561, 7.099], [2.725, 1.775, 6.991], [2.504, 6.864, 6.697], [7.392, 6.573, 8.544], [1.566, 2.041, 13.019], [1.562, 1.38, 11.489], [6.703, 2.972, 11.828], [6.426, 0.661, 8.672], [5.671, 0.412, 10.046], [9.261, 3.998, 11.332], [10.016, 9.482, 6.661], [9.395, 3.806, 5.597], [9.537, 2.94, 10.129], [8.621, 5.221, 10.501], [5.136, 9.349, 11.958], [0.58, 0.2, 6.478], [8.211, 1.196, 17.863], [1.262, 1.297, 7.481], [8.175, 3.65, 7.91], [7.003, 2.709, 5.67], [6.875, 3.15, 10.216], [4.519, 5.077, 10.723], [0.353, 3.848, 6.321], [1.536, 0.612, 8.909], [5.041, 6.431, 7.388], [2.533, 1.346, 14.111], [3.737, 4.37, 6.551], [1.97, 7.779, 13.998], [5.783, 1.675, 5.98], [3.136, 2.977, 5.986], [8.264, 3.165, 12.371], [4.432, 2.27, 5.252], [0.056, 1.849, 13.479], [7.929, 3.869, 6.323], [3.262, 5.938, 10.223], [1.576, 0.158, 10.452], [6.676, 9.743, 7.937], [6.801, 7.912, 6.194], [5.627, 1.62, 7.614], [6.175, 0.134, 5.538], [4.868, 6.461, 13.06], [0.434, 5.36, 6.938], [0.163, 8.031, 6.244], [10.178, 8.496, 9.44], [0.381, 9.475, 10.581], [6.056, 4.253, 12.526], [3.009, 8.298, 12.862], [0.928, 6.899, 7.15], [2.892, 5.455, 8.728], [7.207, 5.324, 6.212], [6.172, 0.094, 11.571], [1.414, 5.017, 12.478], [1.964, 5.647, 11.115], [1.433, 6.211, 13.59], [9.949, 2.556, 18.067], [1.246, 0.197, 21.401], [9.99, 8.302, 23.411], [6.439, 6.609, 19.728], [6.401, 7.853, 18.062], [2.993, 1.614, 21.884], [8.016, 7.655, 13.644], [10.004, 1.345, 19.726], [6.494, 0.244, 23.355], [2.995, 9.388, 19.096], [9.991, 6.862, 21.887], [5.867, 10.18, 14.542], [9.063, 10.479, 14.771], [8.249, 5.145, 19.278], [4.741, 7.977, 21.597], [5.05, 9.366, 17.514], [1.256, 10.462, 19.277], [6.657, 2.039, 15.905], [4.742, 9.45, 22.986], [8.253, 5.448, 21.401], [2.992, 0.244, 23.357], [8.239, 7.974, 21.599], [2.999, 2.744, 18.28], [10.079, 4.137, 19.361], [6.393, 1.412, 19.653], [6.488, 8.303, 23.414], [4.742, 2.728, 21.594], [6.494, 5.493, 23.356], [4.742, 4.2, 22.984], [1.349, 5.365, 19.332], [1.392, 6.754, 17.833], [9.995, 5.493, 23.361], [2.992, 5.495, 23.359], [2.993, 8.304, 23.411], [8.253, 0.197, 21.401], [1.244, 5.447, 21.402], [9.994, 0.242, 23.359], [10.025, 7.864, 18.047], [8.24, 3.737, 17.654], [8.242, 2.725, 21.599], [2.996, 6.548, 19.85], [2.98, 4.085, 19.684], [8.267, 9.048, 17.728], [1.242, 7.975, 21.6], [3.055, 1.347, 19.798], [3.08, 8.396, 17.301], [2.991, 6.864, 21.886], [6.49, 6.864, 21.887], [1.242, 9.45, 22.986], [6.482, 4.144, 19.407], [4.586, 6.854, 17.819], [1.398, 1.421, 17.887], [4.747, 0.201, 21.4], [9.994, 3.053, 23.408], [8.243, 9.448, 22.986], [6.49, 3.054, 23.41], [1.245, 2.725, 21.597], [1.245, 4.199, 22.986], [8.274, 10.374, 19.372], [2.994, 3.053, 23.41], [2.986, 9.932, 15.998], [4.674, 5.378, 19.269], [6.491, 1.615, 21.885], [10.021, 6.621, 19.703], [10.09, 7.215, 16.072], [8.246, 4.199, 22.985], [4.778, 10.521, 19.245], [6.492, 9.342, 19.544], [6.446, 2.679, 17.964], [9.994, 1.612, 21.884], [4.743, 5.45, 21.4], [2.59, 7.36, 15.433], [7.437, 10.345, 16.095], [8.909, 2.617, 14.724], [1.47, 4.043, 17.547], [4.58, 1.425, 17.69], [0.881, 0.19, 15.592], [10.036, 9.323, 19.547], [7.656, 10.121, 11.802], [9.249, 9.259, 13.027], [5.903, 8.132, 13.982], [10.235, 2.004, 16.18], [4.427, 0.992, 15.38], [5.984, 1.599, 12.277], [8.172, 6.515, 17.807], [4.654, 3.908, 17.715], [9.684, 4.6, 15.096], [0.946, 9.3, 17.456], [8.282, 6.301, 15.48], [0.787, 8.87, 13.97], [6.581, 7.777, 15.985], [1.026, 5.565, 15.945]]}, "run_times": ["melt and quench of 2 cells with the learned potential PET-MAD, 64 runs (164 atoms): 2,312 to 5,777 s each on 4 vCPUs (AMD EPYC, Intel Xeon).", "r²SCAN relaxation in VASP, 128 runs (164 atoms): 1,114 to 4,416 s each on 16 vCPUs (AMD EPYC, Intel Xeon).", "HSE06 single point in VASP, 4 runs (164 atoms): 1,417 to 2,151 s each on 16 vCPUs (AMD EPYC)."]}